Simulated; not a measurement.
{"formula": "RbAgThTe3", "space_group": "Cmcm", "property": "relaxed structure and formation energy", "method": {"name": "r²SCAN+rVV10", "program": "our DFT code"}, "notes": ["A learned potential took the relaxation's first steps, and DFT finished it. No distortion of lower symmetry was looked for, except any that an order of spins or orbitals brings, so the crystal may be unstable against one.", "The values with spin–orbit coupling rest on a further run, with no atom moved. All the others leave it out. In our tests on ThN and ThTe, the coupling raised the formation energy by 0.01 eV per atom in our DFT code, but by 0.06 and 0.03 in VASP.", "The hull is built from a list of measured and predicted phases of these elements, in the same method. Most of those were relaxed by a learned potential and then loosely by DFT, which in a few left the potential's cell as it was.", "In our tests the cohesive energies of 22 transition metals missed by 0.4 eV per atom on average, and a compound carries its elements' errors in proportion.", "In our tests the cohesive energies of Th to Cm missed by up to 1 eV per atom.", "A label such as Te1 counts that element's sites, in the structure's order.", "The formation energy is relative to bcc Rb, fcc Ag, fcc Th and trigonal Te.", "Our list of phases has no other structure of this formula, so none was compared.", "Thorium has no stable isotope, so this crystal is radioactive.", "r²SCAN+rVV10 puts Cu's and Ag's filled d levels too high, so such a compound's gap is typically 0.6 to 1.1 eV too narrow, and can close.", "With spin–orbit coupling a gap in r²SCAN+rVV10 is usually too narrow, so it needn't be nearer the real one than the gap without."], "values": {"formation_energy_eV_per_atom": -1.185, "energy_above_hull_meV_per_atom": 0, "cohesive_energy_eV_per_atom": 4.16, "band_gap_eV": 1.59, "gap_is_direct": false, "least_direct_gap_eV": 1.67, "density_g_per_cm3": 6.4, "volume_Å3_per_atom": 34.96, "magnetic_order": "none", "formation_energy_with_spin_orbit_eV_per_atom": -1.18, "band_gap_with_spin_orbit_eV": 1.44, "least_direct_gap_with_spin_orbit_eV": 1.56, "dimensions_of_bonding": 3, "is_polar": false, "nearest_neighbours_Å": {"Ag–Te": 2.79, "Th–Te": 3.14, "Rb–Te": 3.63}, "neighbours": {"Rb": "8 Te (2 at 3.63, 4 at 3.73 and 2 at 3.98 Å)", "Ag": "4 Te (2 at 2.79 and 2 at 2.83 Å) [AgTe₄ tetrahedron, angles 106 to 113°]", "Th": "6 Te (2 at 3.14 and 4 at 3.15 Å) [ThTe₆ octahedron, angles 86 to 94°]", "Te1": "2 Ag at 2.83 Å (106° apart), 2 Th at 3.14 Å and 2 Rb at 3.63 Å", "Te2": "1 Ag at 2.79 Å, 2 Th at 3.15 Å and 3 Rb (2 at 3.73 and 1 at 3.98 Å)"}, "shortest_distances_of_other_pairs_Å": {"Ag–Th": 3.74}, "lowest_mixture_of_other_formulas": [{"formula": "Rb2Ag2ThTe4", "space_group": "C2/m", "share_of_atoms": 0.75, "formation_energy_eV_per_atom": -1.056, "structure_is_from": "Alexandria"}, {"formula": "ThTe2", "space_group": "Pnma", "share_of_atoms": 0.25, "formation_energy_eV_per_atom": -1.425, "structure_is_by_analogy": true}], "energy_above_that_mixture_meV_per_atom": -36}, "structure": {"cell": {"a": 4.532, "b": 15.817, "c": 11.704}, "sites": [["Rb", "4c", 0, 0.2491, 0.25], ["Ag", "4c", 0, 0.5356, 0.25], ["Th", "4a", 0, 0, 0], ["Te", "4c", 0, 0.9283, 0.25], ["Te", "8f", 0, 0.367, 0.5509]], "relaxed_in": "r²SCAN+rVV10", "before_relaxation": {"source": "a calculated one from the Open Quantum Materials Database", "space_group": "Cmcm", "cell": {"a": 4.549, "b": 16.099, "c": 11.776}, "sites": [["Rb", "4c", 0, 0.2488, 0.25], ["Ag", "4c", 0, 0.5375, 0.25], ["Th", "4a", 0, 0, 0], ["Te", "4c", 0, 0.9299, 0.25], ["Te", "8f", 0, 0.3682, 0.5485]]}}, "notes_on_the_results": {"notes": ["Through its 4 Te, Ag shares edges with 4 Th, and corners with 2 Ag (Ag–Te–Ag 106°). Through its 6 Te, Th shares edges with 4 Ag and 2 Th, and corners with 2 Th (Th–Te–Th 138°). That count leaves out Rb.", "The relaxed crystal is itself among the listed phases, one from OQMD.", "No moments survive from a start with parallel spins.", "The band gap is indirect, from Γ to the zone-boundary point k = (0, 1, 0). The least direct gap lies at the zone-boundary point k = (0, 1, 0). Here k is in the reciprocal axes of the conventional cell."], "on_the_method": {"known_error": "On compounds with a large volume per atom in our tests, it missed measured formation enthalpies by 0.06 eV per atom and volumes by 1.7% on average. Its competing phases and elements may have used any of our builds. Put on one zero, their energies agreed within 0.13 meV per atom in nine of ten, but about one magnetic run in fifty ended in another state."}}, "run_times": {"relaxation_and_ground_state": ["The learned potential PET-MAD, first guess at the structure, which DFT may not use (12 atoms): 26 s on 4 vCPUs (AMD EPYC).", "Our DFT code, r²SCAN+rVV10 single point, 3 runs (12 atoms): from 24 s (20 k-points) to 46 s (120 k-points) on 4 vCPUs (Intel Xeon), summing to 98 s.", "Our DFT code, r²SCAN+rVV10 relaxation (12 atoms, 24 k-points, 8 steps): 72 s on 4 vCPUs (Intel Xeon).", "Our DFT code, r²SCAN+rVV10 single point with band energies (12 atoms, 24 k-points, bands at 49 k-points): 10 s on 16 vCPUs (AMD EPYC).", "Our DFT code, r²SCAN+rVV10 single point with band energies (12 atoms, 24 k-points, bands at 8 k-points): 22 s on 4 vCPUs (Intel Xeon).", "Our DFT code, r²SCAN+rVV10+SOC single point with band energies, 2 runs (12 atoms, 20 k-points): 16 s (with a search for the band edges over many further k-points) and 17 s (bands at 9 k-points) on 16 vCPUs.", "Together these used 26 vCPU-minutes."]}}